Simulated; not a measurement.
{"material": "amorphous SiO₂/largely crystalline HfO₂ with an oxide layer of 75% Nb and 25% Mo", "family": "dipole layers between amorphous silica and largely crystalline hafnia", "design": {"dopant": "Mo", "codopant": "Nb", "share": 75}, "added_cations_1e14_per_cm2": {"Mo": 1.81, "Nb": 5.44}, "method": "Learned potentials made this structure. NEP89 quenched the two films, and PET-MAD relaxed them, and then, with every mass set to 25 u, melted the middle of the stack at 5000 K, held it at 3200 K for 4.5 ps, cooled it to 1400 K in 9 ps and then to 100 K, and relaxed it. r²SCAN at 500 eV (PAW, Γ point, dipole correction) then relaxed it for up to 12 steps, towards 0.12 eV/Å. Atoms tagged 0 stayed where the potentials put them, and those tagged 2 moved as one body. The undoped stacks' and crystalline oxides' values were calculated beforehand in the DFT code, with the same PAW files. A threshold shift is the vacuum step of a blank, which is the same stack with a layer of HfO₂, less this stack's.", "check_against_measurements": "This method missed its check: for six elements, differences between mean shifts were 0.32 V off, where 0.25 was allowed and predicting no change gives 0.44. That supports a large change's direction, and not its size. The other quantities are unchecked. No measured shift was compared for Mo. No measured shift was compared for Nb.", "limits": "There is no silicon channel, gate metal or fixed charge, and the layer was put at the interface by hand. The potentials have no explicit long-range electrostatics. PET-MAD's energies favour large dipoles more than r²SCAN's do, so it probably exaggerates differences between layers. The slab's free faces can set its gap. The melt's height is fixed by an assumed volume for each oxide, which the added thickness mostly repeats.", "note": "This is one small glass. Its step scatters from glass to glass by 0.6 to 1.2 V, depending on the layer, so only the mean of many is a prediction. A state's shares are as the DFT code divides it among the atoms, and another division would give other shares.", "zero_of_the_shifts": "The blank only adds HfO₂ to HfO₂, which should shift nothing, yet its vacuum step lies 0.26 ± 0.05 V from that of the stack with no layer, for an unknown cause. So the zero of these shifts is unsure by about that much, and those from the blank were mostly more negative than the measured ones. This layer's mean shift is negative from the blank and positive from the stack with no layer, so the calculation doesn't show which way it moves a threshold.", "threshold_shift_of_all_cells_V": {"mean": -0.178, "standard_error": 0.065, "cells": 124, "mean_from_the_stack_with_no_layer": 0.084}, "r2SCAN": {"vacuum_step_hafnia_less_silica_eV": -2.336, "slab_gap_eV": 2.762, "highest_filled_state_shares": {"O": 0.96, "Si": 0.04, "Hf": 0.0, "Mo": 0.0, "Nb": 0.0}, "lowest_empty_state_shares": {"O": 0.39, "Si": 0.0, "Hf": 0.04, "Mo": 0.51, "Nb": 0.07}, "threshold_shift_V": 0.843, "largest_force_left_eV_per_angstrom": 0.425, "dopants": {"Mo": {"effective_coordination_number": 3.95, "oxygen_bond_angstrom": 1.778, "share_of_its_oxygens_on_Si": 0.0, "share_of_its_oxygens_on_Hf": 0.44}, "Nb": {"effective_coordination_number": 4.51, "oxygen_bond_angstrom": 1.906, "share_of_its_oxygens_on_Si": 0.04, "share_of_its_oxygens_on_Hf": 0.52}}, "Si_O_Si_bridges": 47, "oxygens_on_one_Si": 2, "O_O_bonds": 0}, "HSE06_on_that_structure": {"vacuum_step_hafnia_less_silica_eV": -2.479, "slab_gap_eV": 3.902}, "structure_from_the_learned_potentials": {"cell_angstrom": [10.5, 10.5, 30.0], "elements": "O Si Si O O Si Si O O Si O O Si O O O O O Si O O O O O O O O O Si O O Si O O O Si Si O O O Si O O O Si O O Si O O Si Si Si O Si O O O O Si O O Si Si Si O Si Si O O O O Hf Hf O Hf Hf O O O Hf Hf O O O O O O O O O O Hf O O O Hf Hf Hf O O O O O O Hf O Hf O O O O O O O O O Hf Hf Hf O O O Hf O O O Hf O O Hf Hf Hf O O Hf O O Hf O O Hf O Hf O O O O Mo O O Nb O O O Mo O O O O O Nb O Nb Nb O O Nb O O Nb O O", "tags": "10001011111010010011000010101010111011110000100001011100011010100010011012111211221212221212222112122111222112121122222121111112121121222211112211111111111111111111111111111", "positions_angstrom": [[0.07, 0.005, 9.965], [2.773, 7.508, 6.026], [5.548, 6.995, 6.83], [3.584, 1.217, 7.771], [2.77, 1.309, 10.115], [3.217, 6.475, 8.537], [0.096, 4.913, 10.494], [3.147, 2.797, 12.186], [4.652, 10.018, 9.781], [4.899, 9.701, 11.386], [8.305, 2.516, 9.119], [2.497, 7.604, 7.626], [2.736, 1.279, 11.736], [8.548, 8.969, 5.868], [0.393, 4.509, 6.605], [1.096, 8.769, 11.743], [6.854, 7.806, 7.342], [10.115, 5.268, 8.968], [4.1, 0.972, 9.266], [5.507, 6.831, 13.611], [9.142, 8.653, 8.439], [6.147, 5.694, 6.069], [2.276, 0.732, 5.639], [8.913, 0.657, 7.406], [1.552, 4.215, 10.747], [10.33, 0.14, 5.261], [1.23, 0.836, 12.146], [8.212, 4.478, 7.312], [0.253, 10.18, 11.562], [4.796, 1.503, 5.489], [9.368, 4.012, 11.076], [2.027, 4.667, 6.559], [2.729, 6.81, 10.111], [9.16, 10.144, 11.993], [5.318, 1.978, 9.689], [0.05, 9.358, 8.859], [5.458, 3.584, 9.496], [8.755, 4.181, 19.003], [6.426, 10.061, 11.876], [4.592, 8.121, 11.621], [6.69, 4.342, 6.769], [7.545, 0.778, 5.145], [4.416, 7.71, 5.874], [2.776, 3.269, 6.149], [7.786, 0.281, 11.333], [5.593, 3.934, 7.912], [2.401, 5.958, 5.591], [9.656, 5.201, 7.42], [9.346, 6.672, 6.81], [7.839, 1.897, 11.63], [8.824, 0.057, 5.873], [3.101, 4.174, 11.293], [1.31, 7.483, 10.731], [0.754, 8.036, 9.364], [1.202, 10.078, 5.966], [2.55, 5.073, 8.047], [4.798, 6.534, 8.191], [0.322, 6.318, 11.288], [4.046, 4.165, 9.969], [6.364, 1.635, 5.902], [6.727, 4.05, 10.417], [6.475, 1.238, 7.484], [8.082, 3.141, 10.609], [3.366, 1.736, 6.256], [7.773, 1.135, 8.468], [0.888, 9.844, 7.557], [4.192, 6.879, 12.6], [8.456, 7.984, 7.134], [6.737, 3.186, 5.657], [3.875, 5.35, 12.115], [7.65, 0.108, 9.708], [1.851, 8.677, 5.373], [4.582, 3.078, 20.757], [4.533, 2.161, 24.429], [9.826, 4.591, 21.201], [9.74, 0.476, 19.506], [0.926, 8.509, 20.803], [2.782, 1.013, 24.853], [2.501, 8.245, 17.851], [4.553, 1.606, 19.145], [2.78, 10.079, 23.326], [6.286, 10.077, 23.324], [10.005, 10.265, 17.041], [4.533, 3.414, 22.847], [3.924, 7.63, 15.786], [6.285, 8.704, 24.794], [9.783, 8.704, 24.805], [8.044, 8.666, 22.843], [6.157, 7.297, 20.954], [2.781, 6.266, 24.854], [9.683, 7.317, 20.943], [4.533, 0.69, 23.038], [9.78, 4.824, 23.33], [8.032, 5.942, 23.034], [6.284, 1.012, 24.852], [2.766, 2.1, 20.633], [8.125, 3.163, 20.642], [4.532, 7.412, 24.426], [2.69, 5.513, 19.236], [1.025, 8.666, 22.843], [8.035, 3.416, 22.846], [9.779, 9.847, 21.219], [6.381, 4.548, 21.083], [2.664, 4.584, 21.193], [1.032, 0.693, 23.037], [2.779, 4.825, 23.332], [4.531, 5.939, 23.04], [9.847, 5.873, 19.463], [8.175, 2.676, 16.057], [6.284, 3.454, 24.8], [9.837, 5.019, 16.961], [8.035, 0.693, 23.034], [9.793, 1.989, 20.968], [7.898, 6.636, 19.294], [1.032, 3.415, 22.85], [2.778, 8.705, 24.794], [6.283, 6.264, 24.853], [8.035, 2.16, 24.428], [6.283, 4.826, 23.329], [6.027, 5.798, 19.443], [4.534, 8.664, 22.843], [6.229, 9.883, 21.154], [2.783, 9.426, 21.15], [6.451, 0.584, 19.338], [0.964, 1.646, 19.109], [7.891, 0.131, 15.045], [0.959, 4.355, 19.06], [8.034, 7.412, 24.425], [8.144, 1.694, 19.067], [9.778, 3.452, 24.804], [7.946, 8.272, 20.702], [0.986, 3.148, 20.751], [1.029, 7.413, 24.427], [1.356, 6.766, 19.987], [9.78, 6.26, 24.855], [9.783, 10.074, 23.328], [9.782, 1.009, 24.855], [1.03, 5.94, 23.039], [4.627, 8.644, 20.769], [7.224, 5.442, 15.747], [6.356, 2.033, 20.819], [2.326, 6.484, 15.142], [2.782, 3.455, 24.805], [1.032, 2.159, 24.432], [0.274, 2.431, 16.576], [5.431, 6.545, 17.515], [10.13, 7.393, 17.982], [0.716, 9.561, 19.145], [2.774, 1.581, 18.529], [5.064, 9.426, 18.875], [2.805, 7.179, 13.374], [4.341, 8.131, 17.612], [1.319, 4.704, 15.018], [10.345, 1.008, 14.28], [6.517, 4.231, 18.086], [6.272, 10.414, 15.791], [1.019, 7.924, 15.609], [2.708, 2.992, 17.492], [3.846, 0.166, 12.187], [4.4, 4.445, 19.338], [2.289, 5.642, 17.225], [9.511, 1.163, 15.74], [4.206, 5.122, 15.255], [0.641, 8.676, 17.286], [7.999, 4.218, 17.027], [6.243, 0.866, 17.283], [8.042, 9.673, 19.26], [0.995, 4.143, 16.731], [4.123, 7.073, 19.49], [2.81, 0.227, 17.501], [5.519, 6.276, 15.426], [5.014, 0.391, 14.778], [6.026, 8.712, 16.361]]}, "structure_after_r2SCAN": {"cell_angstrom": [10.5, 10.5, 30.0], "elements": "O Si Si O O Si Si O O Si O O Si O O O O O Si O O O O O O O O O Si O O Si O O O Si Si O O O Si O O O Si O O Si O O Si Si Si O Si O O O O Si O O Si Si Si O Si Si O O O O Hf Hf O Hf Hf O O O Hf Hf O O O O O O O O O O Hf O O O Hf Hf Hf O O O O O O Hf O Hf O O O O O O O O O Hf Hf Hf O O O Hf O O O Hf O O Hf Hf Hf O O Hf O O Hf O O Hf O Hf O O O O Mo O O Nb O O O Mo O O O O O Nb O Nb Nb O O Nb O O Nb O O", "tags": "10001011111010010011000010101010111011110000100001011100011010100010011012111211221212221212222112122111222112121122222121111112121121222211112211111111111111111111111111111", "positions_angstrom": [[0.065, 0.006, 9.97], [2.773, 7.508, 6.026], [5.548, 6.995, 6.83], [3.584, 1.217, 7.771], [2.701, 1.317, 10.163], [3.217, 6.475, 8.537], [0.069, 4.911, 10.49], [3.067, 2.838, 12.223], [4.552, 10.026, 9.86], [4.813, 9.729, 11.465], [8.312, 2.505, 9.13], [2.497, 7.604, 7.626], [2.664, 1.315, 11.79], [8.548, 8.969, 5.868], [0.393, 4.509, 6.605], [1.062, 8.768, 11.725], [6.854, 7.806, 7.342], [10.115, 5.268, 8.968], [4.028, 0.982, 9.297], [5.169, 6.871, 13.91], [9.142, 8.653, 8.439], [6.147, 5.694, 6.069], [2.276, 0.732, 5.639], [8.913, 0.657, 7.406], [1.519, 4.208, 10.718], [10.33, 0.14, 5.261], [1.165, 0.825, 12.235], [8.212, 4.478, 7.312], [0.214, 10.178, 11.566], [4.796, 1.503, 5.489], [9.341, 4.016, 11.086], [2.027, 4.667, 6.559], [2.719, 6.823, 10.108], [9.116, 10.136, 11.987], [5.234, 2.004, 9.705], [0.05, 9.358, 8.859], [5.425, 3.606, 9.508], [8.279, 4.832, 19.414], [6.368, 10.065, 11.889], [4.437, 8.178, 11.822], [6.69, 4.342, 6.769], [7.545, 0.778, 5.145], [4.416, 7.71, 5.874], [2.776, 3.269, 6.149], [7.733, 0.277, 11.331], [5.593, 3.934, 7.912], [2.401, 5.958, 5.591], [9.656, 5.201, 7.42], [9.346, 6.672, 6.81], [7.794, 1.89, 11.624], [8.824, 0.057, 5.873], [3.034, 4.224, 11.342], [1.289, 7.479, 10.71], [0.743, 8.028, 9.347], [1.202, 10.078, 5.966], [2.55, 5.073, 8.047], [4.798, 6.534, 8.191], [0.308, 6.317, 11.284], [4.078, 4.261, 10.088], [6.364, 1.635, 5.902], [6.715, 4.042, 10.409], [6.475, 1.238, 7.484], [8.063, 3.138, 10.61], [3.366, 1.736, 6.256], [7.773, 1.135, 8.468], [0.888, 9.844, 7.557], [3.942, 6.963, 12.803], [8.456, 7.984, 7.134], [6.737, 3.186, 5.657], [3.605, 5.462, 12.252], [7.614, 0.106, 9.707], [1.851, 8.677, 5.373], [4.007, 3.704, 21.116], [4.018, 2.77, 24.79], [9.333, 5.252, 21.576], [9.217, 1.138, 19.939], [0.446, 9.175, 21.129], [2.266, 1.621, 25.214], [2.161, 8.894, 18.06], [3.954, 2.177, 19.562], [2.264, 10.687, 23.687], [5.77, 10.685, 23.685], [9.673, 10.774, 17.052], [4.017, 4.022, 23.209], [3.638, 7.992, 16.02], [5.769, 9.313, 25.155], [9.268, 9.312, 25.167], [7.528, 9.274, 23.204], [5.666, 7.923, 21.311], [2.265, 6.874, 25.216], [9.218, 7.981, 21.272], [4.017, 1.298, 23.4], [9.265, 5.432, 23.691], [7.517, 6.55, 23.396], [5.768, 1.62, 25.214], [2.179, 2.72, 21.006], [7.575, 3.813, 21.025], [4.017, 8.02, 24.787], [2.205, 6.147, 19.543], [0.509, 9.274, 23.204], [7.52, 4.024, 23.207], [9.279, 10.483, 21.591], [5.89, 5.194, 21.454], [2.166, 5.198, 21.536], [0.516, 1.301, 23.398], [2.264, 5.433, 23.694], [4.016, 6.547, 23.401], [9.373, 6.542, 19.809], [7.791, 3.168, 16.508], [5.769, 4.062, 25.162], [9.359, 5.543, 17.318], [7.519, 1.301, 23.395], [9.264, 2.638, 21.389], [7.43, 7.293, 19.662], [0.516, 4.023, 23.211], [2.263, 9.313, 25.155], [5.767, 6.872, 25.214], [7.519, 2.768, 24.789], [5.767, 5.434, 23.691], [5.551, 6.434, 19.784], [4.018, 9.272, 23.204], [5.707, 10.506, 21.521], [2.293, 10.048, 21.499], [5.918, 1.238, 19.716], [0.366, 2.35, 19.454], [7.36, 0.834, 15.436], [0.45, 5.039, 19.412], [7.519, 8.02, 24.787], [7.63, 2.346, 19.495], [9.263, 4.06, 25.165], [7.451, 8.906, 21.056], [0.429, 3.824, 21.109], [0.514, 8.021, 24.788], [0.948, 7.452, 20.332], [9.264, 6.868, 25.216], [9.267, 10.682, 23.689], [9.267, 1.617, 25.216], [0.515, 6.549, 23.4], [4.132, 9.244, 21.089], [6.812, 5.85, 16.135], [5.797, 2.679, 21.185], [1.943, 6.998, 15.418], [2.267, 4.063, 25.166], [0.516, 2.767, 24.793], [-0.059, 2.988, 16.71], [5.184, 7.285, 17.805], [9.75, 7.979, 18.269], [0.16, 10.199, 19.438], [2.189, 2.209, 18.917], [4.626, 10.051, 19.228], [2.572, 7.332, 13.588], [3.99, 8.795, 17.836], [0.804, 5.321, 15.336], [9.781, 1.662, 14.304], [6.042, 4.825, 18.502], [5.714, 11.557, 16.122], [0.695, 8.478, 15.891], [2.206, 3.675, 17.952], [3.806, 0.241, 12.278], [3.917, 5.086, 19.705], [1.826, 6.24, 17.526], [9.152, 1.75, 15.881], [3.736, 5.384, 15.724], [0.258, 9.266, 17.541], [7.555, 4.716, 17.459], [5.745, 1.81, 17.722], [7.538, 10.33, 19.626], [0.532, 4.729, 17.041], [3.688, 7.686, 19.753], [2.121, 0.905, 17.832], [5.049, 6.538, 15.769], [4.679, 1.87, 15.074], [5.023, 9.939, 16.597]]}, "run_times": ["melt and quench of 2 cells with the learned potential PET-MAD, 64 runs (173 atoms): 2,499 to 8,274 s each on 4 vCPUs (AMD EPYC, Intel Xeon).", "r²SCAN relaxation, 127 runs (173 atoms): 129 to 1,338 s each on 16 vCPUs (AMD EPYC, Intel Xeon).", "HSE06 single point, 4 runs (173 atoms): 445 to 1,099 s each on 16 vCPUs (AMD EPYC, Intel Xeon)."]}